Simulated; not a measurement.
{"step": "WBr2* → WBr* + Br*", "face": "tetragonal WSi₂(112)", "about": "Part of a network of reactions for the thermal atomic layer deposition of WSi2 on itself. The slab was cut from the crystal at rev-vdW-DF2's lattice (a = 3.226, c = 7.858 Å), and is 8.4 Å thick, with its lowest 57% of atoms held and Si outermost. In rev-vdW-DF2 it had the lowest surface energy of 19 endings of 9 low-index faces that aren't polar, each in its smallest cell, at chemical potentials midway between those of the film's equilibria with its two neighbouring solids. In rev-vdW-DF2's tests of this slab with Cl, CO and an adatom, a finer k-mesh than the energies' moved an energy of adsorption by up to 0.005 eV (0.3%), a wider cell (where the site was the same) by 0.04 eV (2.4%), and more held layers by 0.09 eV (5.5%), where the percentages are of those energies' mean size. Its outer atoms shift off their symmetric places, in patterns that lie within 0.02 eV a cell of one another. The film is taken to be this form of the crystal, though it may grow in another, or be amorphous.", "method": "Plane-wave PAW DFT in our DFT code. rev-vdW-DF2 made the structures and vibrations, from starts that learned potentials proposed, and r²SCAN+rVV10, optB88-vdW and RPBE are single points on those structures. optB88-vdW is close kin to rev-vdW-DF2, so their agreement shows little, and RPBE has no dispersion, so it binds large fragments too weakly. A star marks what is adsorbed. Each fragment is alone in its cell on a clean face, where a film that grows is crowded and rough. Energies are electronic, with no zero-point energy unless they say so. The slab is W24Si60, with its lowest 48 atoms held, in a cell of 1.24 nm² by 25 Å, with a dipole correction. Its k-mesh is 2×2 shifted for structures and 3×3 for energies, which are extrapolated from a Gaussian smearing of 0.2 eV. Each energy had a search for lower electronic states. rev-vdW-DF2's also tested for a magnet, and the other methods have spin only where it found one. Wavenumbers are with the slab held still, so by the reduced mass the stretch of a bond to one of its atoms is too low, by up to about half where that atom is much the lighter. Reactants and products are each at their lowest found, and apart, from runs that aren't among those timed here. Atoms count as bonded within 1.22 times the sum of their covalent radii plus 0.1 Å, and hollows of different stacking aren't told apart.", "search": "The learned potential PET-MAD began 18 scans and 40 guesses with the bonds half made, and refined the lowest, which it also tried at 24 other places. Another learned potential climbed from 32 copies of the lowest tops. DFT tried 3 of the lowest paths, and a lower one may exist. Moves between sites and conformers are taken to be faster than the step. One calculator jumped between all these structures, which is the likely cause of any warning on its trajectory's energy.", "known_errors": ["Against 15 barriers of small molecules on Ru, Rh, Ir and NiAl, derived from measurements (three are those of functionals that match molecular beams, one of them RPBE), the mean absolute error was 0.41 eV (46% of the mean size) in rev-vdW-DF2, 0.50 (55%) in r²SCAN+rVV10, 0.35 (39%) in optB88-vdW and 0.16 (18%) in RPBE. On average rev-vdW-DF2 put the 7 from the gas 0.56 eV (77%) too low, the 5 splittings on the surface 0.29 eV (31%) too low and the 3 recombinations 0.28 eV (22%) too high. In rev-vdW-DF2, 29 differences between them of over 0.2 eV (0.87 on average) were 58% off, and 86% had the right sign. So rev-vdW-DF2 missed our pass mark (0.2 eV and 25%, with differences under 50% off and 85% right in sign). RPBE met it. Trends between faces are barely tested. No measured case had a halogen, a precursor or a large ligand, or was on Mo or a silicide.", "In all 26 whole reactions that were checked against tabulated enthalpies (of metal halides, carbonyls and RuO₄), all four methods put the way from the gaseous precursor to the film too far uphill, by a mean 1.6 to 1.9 eV a molecule (47% to 57% of the mean size). Their spread doesn't show this error, and how it's shared among the steps is unknown.", "A random 162 steps were searched again on PET-MAD alone, about three times as hard and from another seed. In rev-vdW-DF2 its top was over 0.1 eV lower (about 14% of a typical barrier) in 24, and that much higher in 11. Only 10 of the lower ones were converged saddles that lead to the products, and those were at most 0.5 eV lower.", "As a test of the program alone, VASP made r²SCAN+rVV10 single points on the same structures for 1099 steps of smaller fragments without spin. Its barriers differed from our DFT code's by a mean 0.004 eV (0.6% of their mean size), and by at most 0.03."], "outcome": "The top is a saddle that was converged on DFT's forces, with a negative curvature along its mode. DFT relaxations from its two sides gave the structures before and after it. Those could stop at 0.05 eV/Å, so either may be a shelf and no true minimum.", "top_above_the_reactants_eV": {"rev-vdW-DF2": 0.38, "r²SCAN+rVV10": 0.5, "optB88-vdW": 0.37, "RPBE": 0.4, "range": "0.13 eV, 32% of their mean size (0.13 eV without RPBE)"}, "reaction_energy_eV": {"rev-vdW-DF2": -0.28, "r²SCAN+rVV10": -0.3, "optB88-vdW": -0.31, "RPBE": -0.46, "range": "0.18 eV, 53% of their mean size (0.03 eV without RPBE)", "signs": "agree"}, "rates": {"about": "By transition-state theory, at kT/h over the highest in free energy of the top and the two sides, with no tunnelling, diffusion or count of equivalent paths. Where two fragments meet, a constant is per site, and is to be multiplied by both coverages. The adsorbate's atoms vibrate harmonically on a rigid slab, with imaginary modes and those under 50 cm⁻¹ raised to that, which understates the entropy of what is loosely bound.", "°C": [200, 300, 400], "forward": {"rev-vdW-DF2_zero_point_change_to_the_top_eV": -0.01, "rev-vdW-DF2_prefactor_over_the_top_at_300_°C_per_s": "2.2e+12", "log10_rate_constant_per_s": {"rev-vdW-DF2": [8.4, 9.1, 9.6], "r²SCAN+rVV10": [7.1, 8.0, 8.7], "optB88-vdW": [8.5, 9.2, 9.6], "RPBE": [8.1, 8.8, 9.4], "range": [1.4, 1.2, 0.9], "range_without_RPBE": [1.4, 1.2, 0.9]}}, "backward": {"rev-vdW-DF2_zero_point_change_to_the_top_eV": -0.01, "rev-vdW-DF2_prefactor_over_the_top_at_300_°C_per_s": "1.4e+12", "log10_rate_constant_per_s": {"rev-vdW-DF2": [5.2, 6.4, 7.3], "r²SCAN+rVV10": [3.7, 5.2, 6.2], "optB88-vdW": [5.0, 6.2, 7.1], "RPBE": [3.1, 4.7, 5.8], "range": [2.1, 1.7, 1.5], "range_without_RPBE": [1.5, 1.2, 1.1]}}}, "in_rev-vdW-DF2": {"apart": {"WBr2*": "W to 5 Si and 2 W; Br to 1 Si", "WBr*": "W to 5 Si and 2 W", "Br*": "Br to 1 Si"}, "along_the_path": {"before": {"eV_against_the_top_on_the_structures_mesh": -0.08, "parting_W1–Br2_Å": 2.56, "bonded": "W to 5 Si and 2 W"}, "top": {"eV_against_the_top_on_the_structures_mesh": 0.0, "parting_W1–Br2_Å": 2.78, "bonded": "W to 5 Si and 2 W; Br to 1 Si"}, "after": {"eV_against_the_top_on_the_structures_mesh": -0.62, "parting_W1–Br2_Å": 4.57, "bonded": "W to 5 Si and 2 W; Br to 1 Si"}}, "at_the_top": {"bonds_to_the_slab_Å": {"W1–Si(s)": [2.51, 2.51, 2.54, 2.56, 2.63], "W1–W(s)": [3.17, 3.25], "Br2–Si(s)": [2.88]}, "own_bonds_Å": {"W1–Br2": 2.78, "W1–Br3": 2.51}, "bader_charge_e": -0.37, "bader_charges_e": {"W1": 0.56, "Br2": -0.47, "Br3": -0.47}, "work_function_eV": {"clean": 4.63, "with_it": 5.23}, "d_band_centre_of_the_bonded_atoms_when_clean_eV": -0.31, "largest_move_of_a_slab_atom_Å": 0.36, "wavenumbers_cm-1": "27i 23 40 75 115 123 137 155 226", "structure_Å": "W1 0.00 0.00 0.74; Br2 2.20 0.57 2.34; Br3 -1.10 -0.53 2.93; Si(s) -0.08 0.01 -1.82; W(s) 2.36 -0.74 -1.24; W(s) -0.86 2.47 -1.19; Si(s) -1.69 -1.61 -0.48; Si(s) 1.51 1.62 -0.43; Si(s) 0.75 -2.28 0.02; Si(s) -2.31 0.77 0.02; Si(s) 3.87 1.00 0.04"}}, "run_times": ["a search for a fragment's poses with the learned potential PET-MAD (87 atoms): 413 s on 16 vCPUs (AMD EPYC).", "a search for a step's saddles with the learned potential PET-MAD (87 atoms): 860 s on 16 vCPUs (AMD EPYC).", "rev-vdW-DF2 search for a saddle and its ends in our DFT code, with the learned potential PET-MAD choosing the steps, 2 runs (87 atoms): 436 to 451 s each on 16 vCPUs (AMD EPYC).", "rev-vdW-DF2 relaxation of a slab in our DFT code (84 atoms): 26 s on 16 vCPUs (AMD EPYC).", "rev-vdW-DF2 single point on a slab in our DFT code, with a search for lower electronic states, 3 runs (84 to 87 atoms): 16 to 269 s each on 16 vCPUs (AMD EPYC).", "r²SCAN+rVV10 single point on a slab in our DFT code, with a search for lower electronic states, 2 runs (84 to 87 atoms): 82 to 98 s each on 16 vCPUs (AMD EPYC).", "optB88-vdW single point on a slab in our DFT code, with a search for lower electronic states, 2 runs (84 to 87 atoms): 29 to 154 s each on 16 vCPUs (AMD EPYC, Intel Xeon).", "RPBE single point on a slab in our DFT code, with a search for lower electronic states, 2 runs (84 to 87 atoms): 19 to 28 s each on 16 vCPUs (AMD EPYC).", "searches for saddles and their ends with a learned potential, and not DFT (87 atoms): 31 s on one shared H100.", "rev-vdW-DF2 force constants of an adsorbate by finite differences in our DFT code (87 atoms): 752 s on 16 vCPUs (Intel Xeon)."]}